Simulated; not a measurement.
{"formula": "Li2GeV2SiO10", "space_group": "Pm", "property": "relaxed structure and formation energy", "method": {"name": "r²SCAN", "program": "dft", "known_error": "On oxides and halides in our tests, it missed measured formation enthalpies by 0.07 eV per atom and volumes by 1% on average. Its competing phases and elements may have used any of our builds. Put on one zero, their energies agreed within 0.13 meV per atom in nine of ten, but about one magnetic run in fifty ended in another state."}, "notes": ["A learned potential took the relaxation's first steps, and DFT finished it. No distortion of lower symmetry was looked for, except any that an order of spins or orbitals brings, so the crystal may be unstable against one.", "The hull is built from a list of measured and predicted phases of these elements, in the same method. Most of those were relaxed by a learned potential and then loosely by DFT, which in a few left the potential's cell as it was.", "In our tests the cohesive energies of 22 transition metals missed by 0.4 eV per atom on average, and a compound carries its elements' errors in proportion.", "A label such as V1 counts that element's sites, in the structure's order.", "The relaxed crystal is itself among the listed phases, one from the Materials Project.", "In our tests on thirteen oxides of pentavalent V, the gap in r²SCAN was from 13% narrower than the measured one to 30% wider, and more often wider."], "values": {"formation_energy_eV_per_atom": -2.438, "energy_above_hull_meV_per_atom": 51, "cohesive_energy_eV_per_atom": 5.53, "band_gap_eV": 2.37, "gap_is_direct": false, "least_direct_gap_eV": 2.63, "density_g_per_cm3": 3.36, "volume_Å3_per_atom": 11.63, "magnetic_order": "none", "dimensions_of_bonding": 3, "is_polar": true, "nearest_neighbours_Å": {"V–O": 1.6, "Si–O": 1.62, "Ge–O": 1.74, "Li–O": 1.98}, "neighbours": {"Li": "6 O at 1.98 to 2.33 Å [LiO₆ octahedron, uneven bonds, angles 77 to 105°]", "Ge": "4 O (2 at 1.74 and 2 at 1.75 Å) [GeO₄ tetrahedron]", "V1": "5 O at 1.60 to 2.01 Å [VO₅ square pyramid]", "V2": "5 O (4 at 1.60 to 1.84 and 1 at 2.10 Å) [distorted VO₅ square pyramid]", "Si": "4 O (1 at 1.62, 1 at 1.63 and 2 at 1.64 Å) [SiO₄ tetrahedron]", "O1 and O6": "1 V at 1.60 Å and 2 Li at 2.29 to 2.33 Å", "O2": "1 Ge at 1.74 Å and 1 V at 1.77 Å (Ge–O–V 142°)", "O3": "1 Ge at 1.74 Å, 1 V at 2.01 Å and 2 Li at 2.01 Å", "O4": "1 Si at 1.62 Å, 2 Li at 1.98 Å and 1 V at 2.10 Å", "O5": "1 Si at 1.63 Å and 1 V at 1.78 Å (Si–O–V 152°)", "O7": "1 Ge at 1.75 Å, 1 V at 1.84 Å and 1 Li at 2.05 Å", "O8": "1 Si at 1.64 Å, 1 V at 1.87 Å and 1 Li at 2.02 Å"}, "shortest_distances_of_other_pairs_Å": {"Li–V": 2.96, "Li–Li": 3.01, "Ge–V": 3.15, "Li–Si": 3.15, "V–Si": 3.15, "Li–Ge": 3.24}, "lowest_mixture_of_other_formulas": [{"formula": "LiVO3", "space_group": "C2/c", "share_of_atoms": 0.625, "formation_energy_eV_per_atom": -2.531, "structure_is_from": "the Materials Project"}, {"formula": "GeO2", "space_group": "P4_2/mnm", "share_of_atoms": 0.188, "formation_energy_eV_per_atom": -1.818, "structure_is_from": "the Materials Project"}, {"formula": "SiO2", "space_group": "P3_221", "share_of_atoms": 0.188, "formation_energy_eV_per_atom": -3.021, "structure_is_from": "the Materials Project"}], "energy_above_that_mixture_meV_per_atom": 51}, "structure": {"cell": {"a": 4.655, "b": 6.237, "c": 6.427, "beta": 94.14}, "sites": [["Li", "2c", 0, 0.2583, 0], ["Ge", "1a", 0.4834, 0, 0.7447], ["V", "1a", 0.6084, 0, 0.2417], ["V", "1b", 0.3941, 0.5, 0.7382], ["Si", "1b", 0.5184, 0.5, 0.2379], ["O", "1a", 0.2666, 0, 0.1927], ["O", "1a", 0.6658, 0, 0.5175], ["O", "1a", 0.7443, 0, 0.9526], ["O", "1b", 0.2722, 0.5, 0.0467], ["O", "1b", 0.3705, 0.5, 0.461], ["O", "1b", 0.7341, 0.5, 0.7995], ["O", "2c", 0.2585, 0.2247, 0.757], ["O", "2c", 0.7207, 0.2866, 0.225]], "relaxed_in": "r²SCAN", "before_relaxation": {"source": "a calculated one from the Alexandria database", "space_group": "Pm", "cell": {"a": 4.779, "b": 6.343, "c": 6.491, "beta": 94.22}, "sites": [["Li", "2c", 0, 0.2583, 0], ["Ge", "1a", 0.4834, 0, 0.7436], ["V", "1a", 0.6068, 0, 0.2391], ["V", "1b", 0.3961, 0.5, 0.7408], ["Si", "1b", 0.518, 0.5, 0.2384], ["O", "1a", 0.2657, 0, 0.189], ["O", "1a", 0.6646, 0, 0.5177], ["O", "1a", 0.7425, 0, 0.9521], ["O", "1b", 0.2746, 0.5, 0.0463], ["O", "1b", 0.372, 0.5, 0.4605], ["O", "1b", 0.7356, 0.5, 0.8019], ["O", "2c", 0.2627, 0.2237, 0.757], ["O", "2c", 0.7159, 0.2876, 0.2245]]}}, "notes_on_the_results": {"notes": ["Through its 6 O, Li shares edges with 2 Li and 2 V, and corners with 2 Ge, 2 V and 2 Si. Through its 4 O, Ge shares corners with 4 Li and 4 V. Through its 5 O, each V shares edges with 2 Li, and corners with 2 Li, 2 Ge and 2 Si. Through its 4 O, Si shares corners with 4 Li and 4 V.", "The formation energy is relative to bcc Li, diamond Ge, bcc V, diamond Si and O₂ molecules.", "Learned potentials relaxed some other structures of this formula and put them higher, and DFT didn't calculate them, so one may still be lower. The nearest are in space groups Pccm and C222, and are estimated to lie about 20 and 20 meV per atom higher.", "No moments survive from a start with parallel spins.", "The band gap is indirect, from Γ to the zone-boundary point k = (0, 0.5, 0.5). The least direct gap lies at Γ. Here k is in the reciprocal axes of the conventional cell."]}, "run_times": {"relaxation_and_ground_state": ["The learned potential PET-OMat, first guess at the structure, which DFT may not use (16 atoms): 9 s on 4 vCPUs (AMD EPYC).", "r²SCAN single point (16 atoms, 48 k-points, spin-polarised): 24 s on 4 vCPUs (Intel Xeon).", "r²SCAN single point (16 atoms, 210 k-points): 12 s on 16 vCPUs (Intel Xeon).", "r²SCAN relaxation (16 atoms, 48 k-points, 8 steps): 11 s on 16 vCPUs (Intel Xeon).", "r²SCAN single point with band energies (16 atoms, 48 k-points, bands at 121 k-points): 14 s on 16 vCPUs (Intel Xeon).", "r²SCAN single point with band energies (16 atoms, 48 k-points, bands at 19 k-points): 18 s on 4 vCPUs (Intel Xeon).", "Together these used 13 vCPU-minutes."]}}